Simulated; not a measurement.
{"formula": "CsK2ZnH5", "space_group": "I4/mcm", "property": "effective masses", "method": {"name": "r²SCAN without spin–orbit coupling or phonons, as the bare bands' conductivity masses, averaged over each edge's carriers at 300 K", "program": "The DFT code and BoltzTraP2 26.3.1", "known_error": "In our tests against HSE06 with spin–orbit coupling, r²SCAN's mean masses were 8% off for the electrons of 12 semiconductors and 13% off for the holes of nine, which were mostly too light."}, "notes": ["A carrier's mass is the harmonic mean over directions.", "The distance to the next band is the least at one k-point, among the states within 0.1 eV of the edge.", "Coordinates of k are in the reciprocal axes of the conventional cell.", "The remaining notes are on the crystal's structure and ground state.", "The gap in r²SCAN is typically 20 to 30% too narrow, by our tests."], "structure": {"cell": {"a": 7.695, "c": 11.66}, "sites": [["Cs", "4a", 0, 0, 0.25], ["K", "8h", 0.1782, 0.6782, 0], ["Zn", "4b", 0, 0.5, 0.25], ["H", "4c", 0, 0, 0], ["H", "16l", 0.1202, 0.6202, 0.3371]], "relaxed_in": "r²SCAN", "starting_structure": "a calculated one from the Alexandria database"}, "values": {"electron_mass_mₑ": 0.64, "electron_masses_by_direction_mₑ": {"in the ab plane": 0.68, "along c": 0.58}, "electron_density_of_states_mass_mₑ": 1.6, "effective_density_of_conduction_states_at_300_K_per_cm3": 5.3e+19, "conduction_bottom_at": "near k = (0.26, 0, 0)", "distance_to_the_next_conduction_band_eV": 0.0, "hole_mass_mₑ": 1.1, "hole_masses_by_direction_mₑ": {"in the ab plane": 2.7, "along c": 0.51}, "hole_density_of_states_mass_mₑ": 1.4, "effective_density_of_valence_states_at_300_K_per_cm3": 4.3e+19, "valence_top_at": "Γ", "distance_to_the_next_valence_band_eV": 0.92}, "ground_state": {"method": "r²SCAN", "program": "dft", "energy_above_hull_meV_per_atom": 14, "magnetic_order": "none"}, "run_times": {"this_property": ["r²SCAN single point with band energies, 2 runs (18 atoms, 3×3×3 k-mesh): 6 s (bands at 1 k-point) and 11 s (bands at 22 k-points) on 4 vCPUs (Intel Xeon).", "r²SCAN single point with band energies, 5 runs (18 atoms, 3×3×3 k-mesh): from 6 s (bands at 159 k-points) to 10 s (bands at 240 k-points) on 16 vCPUs (AMD EPYC), summing to 40 s.", "BoltzTraP2, band interpolation and Boltzmann transport (18 atoms, 4 bands, 513 irreducible k-points): 10 s on 4 vCPUs (AMD EPYC).", "Together these used 12 vCPU-minutes."]}}